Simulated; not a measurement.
{"formula": "Ba4PtCuZn2", "space_group": "P-6m2", "property": "Bader charges", "method": {"name": "r²SCAN+rVV10, with Bader's analysis of the density", "program": "our DFT code", "known_error": "In our tests on over 100 crystals, our DFT code's and VASP's mean charges of an element differed by 0.01 e in the median, and by about 0.3 e at most, in perchlorates, where our DFT code's match a calculation with all the electrons."}, "notes": ["Sites are numbered by element in the order of the structure's list, and are given only where an element's atoms differ by 0.05 e or more.", "A Bader charge is not an oxidation state: in a salt it's usually smaller, and in an alloy it also counts how the atoms share the space.", "Our own script averages the atoms' charges, and gives any maximum of the density on a bond between two like atoms of a non-metal or metalloid to those atoms.", "The values leave out spin–orbit coupling."], "caution": "Some of these results are doubtful; see the notes after them.", "structure": {"cell": {"a": 4.507, "c": 16.619}, "sites": [["Ba", "2g", 0, 0, 0.3731], ["Ba", "2h", "1/3", "2/3", 0.126], ["Pt", "1e", "2/3", "1/3", 0], ["Cu", "1f", "2/3", "1/3", 0.5], ["Zn", "1a", 0, 0, 0], ["Zn", "1d", "1/3", "2/3", 0.5]], "relaxed_in": "r²SCAN+rVV10", "starting_structure": "a calculated one from the Open Quantum Materials Database"}, "values": {"mean_charges_e": null}, "ground_state": {"method": "r²SCAN+rVV10", "program": "our DFT code", "energy_above_hull_meV_per_atom": 22, "magnetic_order": "ferromagnetic", "kind_of_order_is_decided_in_this_method": false}, "notes_on_the_results": {"notes": ["A run for this analysis departs from the ground state's: a moment differs by 0.35 μB. So one of the two isn't converged, or they are in different states. For that reason its figures, which follow, don't count as the crystal's values.", "Bader charges, in e, as each element's mean: Ba +0.79, Pt −1.55, Cu −0.83 and Zn −0.38.", "Where an element's atoms differ, their charges by site are: Ba1 +0.66, Ba2 +0.91, Zn1 −0.10 and Zn2 −0.66.", "The atoms' regions have mean volumes, in Å³, of: Ba 46.3, Pt 33.6, Cu 25.7 and Zn 23.8.", "The remaining notes are on the crystal's structure and ground state.", "The magnetic order is undecided, since a rougher run with opposed spins, which are slight within the atomic spheres, ended near or below parallel spins and wasn't followed up. DFT often gives a metal weak moments that the real one lacks, so this one's may not be real."]}, "run_times": {"this_property": ["Our DFT code, r²SCAN+rVV10 single point with Bader charges (8 atoms, 363 k-points, spin-polarised): 73 s on 16 vCPUs (AMD EPYC)."]}}